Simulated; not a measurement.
{"formula": "KAg2SbS4", "space_group": "I-42m", "property": "relaxed structure and ground state", "method": {"name": "r²SCAN-L", "program": "VASP 6.6.1", "in_general": "The crystal is relaxed with density functional theory in VASP, a plane-wave PAW code, using r²SCAN-L, a meta-GGA functional that takes the density's Laplacian in place of the orbitals' kinetic energy, with spin. DFT starts from a learned potential's guess (PET-MAD or PET-OMat) where that lies near the starting structure, and from the starting structure too where the guess goes far. A few collinear magnetic orders are tried wherever a moment survives, and the relaxation keeps the starting symmetry unless such an order lowers it. All this is at 0 K, for perfectly ordered crystals, without zero-point energy, spin–orbit coupling, a Hubbard U or long-range dispersion forces. VASP gives the energies, forces and stresses, and our own optimiser moves the atoms and the cell, with the stress corrected for the finite cutoff. With moments it converges badly in VASP at these settings. In our tests on 16 small magnets a tenth of its runs failed, and only four crystals had a result after four or more hours on 16 CPUs. Four elements that it doesn't take here converged in it to energies that seem too low by over 0.1 eV per atom, and a compound could do the same.", "caveats": ["In our tests this functional took one or more elements, which it isn't run on, to energies that seem too low by over 0.1 eV per atom. A compound could do the same."]}, "values": {"volume_Å3_per_atom": 25.44, "density_g_per_cm3": 4.12, "formation_energy_eV_per_atom": -0.473, "band_gap_eV": 0.53, "least_direct_gap_eV": 1.34, "magnetic_order": "none"}, "structure": {"cell": {"a": 6.904, "c": 8.54}, "sites": [["K", "2a", 0, 0, 0], ["Ag", "4d", 0, 0.5, 0.25], ["Sb", "2b", 0, 0, 0.5], ["S", "8i", 0.1987, 0.1987, 0.3432]], "relaxed_in": "r²SCAN-L", "starting_structure": "a measured one from the Crystallography Open Database", "before_relaxation": {"space_group": "I-42m", "cell": {"a": 6.886, "c": 8.438}, "sites": [["K", "2a", 0, 0, 0], ["Ag", "4d", 0, 0.5, 0.25], ["Sb", "2b", 0, 0, 0.5], ["S", "8i", 0.199, 0.199, 0.342]]}}, "measured": ["Measured at an unlisted temperature: a = 6.886 Å and c = 8.438 Å (Schimek et al., Journal of Solid State Chemistry, 1996; COD 1509659). The relaxed volume is 1.7% larger. In the measured cell, the relaxed fractional coordinates put every atom within 0.02 Å of its measured place."], "notes_on_the_results": {"notes": ["Relaxed KAg₂SbS₄: space group I-42m, 8 atoms in the primitive cell, 25.44 Å³ per atom, 4.12 g/cm³", "Neighbours: K has 8 S (4 at 3.23 and 4 at 3.51 Å) [KS₈ triangular dodecahedron]. Ag has 4 S at 2.62 Å [AgS₄, with angles of 95 and 145°]. Sb has 4 S at 2.36 Å [SbS₄ tetrahedron]. S has 1 Sb at 2.36 Å, 2 Ag at 2.62 Å and 2 K at 3.23 and 3.51 Å.", "Formation energy: −0.473 eV per atom, from bcc K (space group Im-3m), fcc Ag (space group Fm-3m), rhombohedral Sb (space group R-3m) and orthorhombic S₈ (space group Fddd).", "Magnetism: no moments survive from a start with parallel spins.", "Band gap (r²SCAN-L): 0.53 eV, indirect, from the zone-boundary point k = (0, 0, 1) to Γ. The least direct gap is 1.34 eV, at the zone-boundary point k = (0, 0, 1). Here k is in the reciprocal axes of the conventional cell."]}, "run_times": {"this_calculation": ["VASP, r²SCAN-L single point, 3 runs (8 atoms): from 2.2 min (3×3×3 k-mesh, spin-polarised, light settings) to 6.0 min (128 k-points) on 4 vCPUs, summing to 12 min.", "The learned potential PET-OMat, finite-difference Hessian to precondition DFT's relaxation (8 atoms): 10 s on 4 vCPUs (AMD EPYC).", "VASP, r²SCAN-L relaxation (8 atoms, 75 k-points, 3 steps): 4.3 min on 16 vCPUs (Intel Xeon).", "VASP, r²SCAN-L single point with band energies (8 atoms, 5×5×5 k-mesh, bands at 73 k-points): 3.5 min on 16 vCPUs (AMD EPYC).", "Together these used 2.9 vCPU-hours."]}}